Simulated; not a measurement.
{"formula": "RbPa(PO4)2", "space_group": "P-3", "property": "effective masses", "method": {"name": "r²SCAN without spin–orbit coupling or phonons, as the bare bands' conductivity masses, averaged over each edge's carriers at 300 K", "program": "The DFT code and BoltzTraP2 26.3.1"}, "notes": ["A carrier's mass is the harmonic mean over directions.", "The distance to the next band is the least at one k-point, among the states within 0.1 eV of the edge.", "Values are capped at 50 mₑ. A heavier mass is only rough, and the interpolation's noise can make it far too light.", "In reality an actinide's 5f bands are much changed by spin–orbit coupling and by correlation, which are left out, so the figures for any edge that is made of them are only a rough guide.", "The remaining notes are on the crystal's structure and ground state.", "Few compounds of Pa have been made, so a missing competing phase is likelier than usual.", "Where empty 5f levels set the gap, that in r²SCAN can be far narrower than a hybrid functional's, and we haven't tested it against measurement.", "With spin–orbit coupling a gap in r²SCAN is usually too narrow, so it needn't be nearer the real one than the gap without."], "caution": "Some of these results are doubtful; see the notes after them.", "structure": {"cell": {"a": 5.265, "c": 8.682}, "sites": [["Rb", "1a", 0, 0, 0], ["Pa", "1b", 0, 0, 0.5], ["P", "2d", "1/3", "2/3", 0.2785], ["O", "2d", "1/3", "2/3", 0.1085], ["O", "6g", 0.0988, 0.3671, 0.3502]], "relaxed_in": "r²SCAN", "starting_structure": "a calculated one from the Alexandria database"}, "values": {"electron_mass_mₑ": "over 50", "electron_masses_by_direction_mₑ": {"in the ab plane": "over 50", "along c": "over 50"}, "electron_density_of_states_mass_mₑ": 45, "effective_density_of_conduction_states_at_300_K_per_cm3": 7.7e+21, "conduction_bottom_at": "A", "distance_to_the_next_conduction_band_eV": 0.37, "hole_mass_mₑ": 4.1, "hole_masses_by_direction_mₑ": {"in the ab plane": 4.2, "along c": 4.0}, "hole_density_of_states_mass_mₑ": 7.4, "effective_density_of_valence_states_at_300_K_per_cm3": 5.1e+20, "valence_top_at": "Γ", "distance_to_the_next_valence_band_eV": 0.0}, "ground_state": {"method": "r²SCAN", "program": "dft", "energy_above_hull_meV_per_atom": 0, "magnetic_order": "none"}, "notes_on_the_results": {"notes": ["The conduction band comes within 0.02 eV of its bottom at Γ too.", "Electrons, whose edge lies at A: 4700 mₑ in the ab plane and 2000 along c, with a harmonic mean of 3200. Their band comes within 0.02 eV of that edge at Γ, where the gap counts as direct. Their density-of-states mass, with all bands and valleys, is 45.4 mₑ. At the edge's own wavevector, the next band lies 0.46 eV higher. Among the states within 0.1 eV of the edge, that vertical distance falls to about 0.37 eV.", "Two bands meet at the valence top, to within 5 meV.", "With spin–orbit coupling the conduction bottom is at L, so the electrons' masses may differ from these."], "on_the_method": {"known_error": "We have no test on bands as narrow as its electrons' and holes', whose masses depend strongly on the functional, and whose real carriers often hop as small polarons."}}, "run_times": {"this_property": ["r²SCAN single point with band energies, 2 runs (12 atoms, 48 k-points): 11 s (bands at 52 k-points) and 11 s (bands at 1 k-point) on 4 vCPUs (Intel Xeon).", "r²SCAN single point with band energies, 4 runs (12 atoms, 48 k-points): from 8 s (bands at 130 k-points) to 17 s (bands at 294 k-points) on 16 vCPUs (AMD EPYC), summing to 55 s.", "BoltzTraP2, band interpolation and Boltzmann transport (12 atoms, 8 bands, 440 irreducible k-points): 7 s on 4 vCPUs (Intel Xeon).", "Together these used 17 vCPU-minutes."]}}